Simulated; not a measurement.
{"formula": "La3AlTe6", "space_group": "Cmc2_1", "property": "infrared spectrum", "method": {"name": "r²SCAN+rVV10, from the harmonic vibrations at Γ and the Born charges, with the response to a field in r²SCAN", "program": "dft", "known_error": "In our tests of r²SCAN on 200 measured infrared and Raman lines of 41 crystals, half of the frequencies were within 1.6% and nine in ten within 7%, soft ones worst, but no intensity was compared with a measurement."}, "notes": ["By symmetry, the optical modes are 13A2, seen in Raman spectra alone; and 16A1 + 12B1 + 16B2, seen in both Raman and infrared spectra.", "Only a few kinds of bond are examined in naming a mode's motion, so it may also stretch others.", "The lines are at their harmonic, transverse frequencies. Stability away from Γ wasn't calculated. Intensities are areas, averaged over directions and for a mole of the formula as it's written. A relative one has the largest as 100, and is null where symmetry forbids the line. Brackets give the direction of the field that is absorbed. Only the main shares of the kinetic energy are given.", "The values leave out spin–orbit coupling.", "The remaining notes are on the crystal's structure and ground state.", "The gap in r²SCAN+rVV10 is typically 20 to 30% too narrow, by our tests.", "With spin–orbit coupling a gap in r²SCAN+rVV10 is usually too narrow, so it needn't be nearer the real one than the gap without."], "caution": "The crystal's structure or ground state is in some doubt; see the notes after the results.", "structure": {"cell": {"a": 12.517, "b": 15.355, "c": 7.452}, "sites": [["La", "4a", 0, 0.0986, 0], ["La", "8b", 0.1807, 0.4026, 0.1063], ["Al", "4a", 0, 0.2975, 0.647], ["Te", "4a", 0, 0.2789, 0.2981], ["Te", "4a", 0, 0.458, 0.7836], ["Te", "8b", 0.1626, 0.0357, 0.3024], ["Te", "8b", 0.1676, 0.2359, 0.8146]], "relaxed_in": "r²SCAN+rVV10", "starting_structure": "a calculated one from the Alexandria database"}, "values": {"infrared_active_lines": 44, "strongest_line_cm-1": 314, "its_intensity_km_per_mol": 392, "total_intensity_km_per_mol": 2483, "highest_polar_longitudinal_frequency_cm-1": 326, "lines": [{"frequency_cm-1": 41, "symmetry": "A1 (∥ c)", "relative_intensity": 0, "raman_active": true, "kinetic_energy": "Te 66%, La 34%"}, {"frequency_cm-1": 44, "symmetry": "A2", "relative_intensity": null, "raman_active": true, "kinetic_energy": "Te 64%, La 34%"}, {"frequency_cm-1": 46, "symmetry": "B1 (∥ a)", "relative_intensity": 0, "raman_active": true, "kinetic_energy": "Te 55%, La 45%"}, {"frequency_cm-1": 48, "symmetry": "B2 (∥ b)", "relative_intensity": 0, "raman_active": true, "kinetic_energy": "Te 61%, La 37%"}, {"frequency_cm-1": 50, "symmetry": "A2", "relative_intensity": null, "raman_active": true, "kinetic_energy": "Te 60%, La 40%"}, {"frequency_cm-1": 53, "symmetry": "A1 (∥ c)", "relative_intensity": 0, "raman_active": true, "kinetic_energy": "Te 66%, La 33%"}, {"frequency_cm-1": 57, "symmetry": "B1 (∥ a)", "relative_intensity": 0, "raman_active": true, "kinetic_energy": "Te 57%, La 41%"}, {"frequency_cm-1": 58, "symmetry": "A2", "relative_intensity": null, "raman_active": true, "kinetic_energy": "Te 80%", "motion": "bends AlTe₄ groups"}, {"frequency_cm-1": 62, "symmetry": "A1 (∥ c)", "relative_intensity": 0, "raman_active": true, "kinetic_energy": "Te 75%, La 20%"}, {"frequency_cm-1": 62, "symmetry": "B2 (∥ b)", "relative_intensity": 1, "raman_active": true, "kinetic_energy": "Te 75%, La 19%"}, {"frequency_cm-1": 65, "symmetry": "B1 (∥ a)", "relative_intensity": 3, "raman_active": true, "kinetic_energy": "Te 84%"}, {"frequency_cm-1": 66, "symmetry": "B2 (∥ b)", "relative_intensity": 0, "raman_active": true, "kinetic_energy": "La 54%, Te 45%"}, {"frequency_cm-1": 67, "symmetry": "A2", "relative_intensity": null, "raman_active": true, "kinetic_energy": "Te 54%, La 45%"}, {"frequency_cm-1": 68, "symmetry": "A1 (∥ c)", "relative_intensity": 2, "raman_active": true, "kinetic_energy": "Te 74%, La 21%"}, {"frequency_cm-1": 71, "symmetry": "B2 (∥ b)", "relative_intensity": 1, "raman_active": true, "kinetic_energy": "Te 66%, La 34%"}, {"frequency_cm-1": 78, "symmetry": "B1 (∥ a)", "relative_intensity": 1, "raman_active": true, "kinetic_energy": "Te 89%"}, {"frequency_cm-1": 79, "symmetry": "B2 (∥ b)", "relative_intensity": 2, "raman_active": true, "kinetic_energy": "Te 82%"}, {"frequency_cm-1": 82, "symmetry": "A1 (∥ c)", "relative_intensity": 0, "raman_active": true, "kinetic_energy": "Te 80%, La 19%"}, {"frequency_cm-1": 83, "symmetry": "B1 (∥ a)", "relative_intensity": 4, "raman_active": true, "kinetic_energy": "Te 93%"}, {"frequency_cm-1": 86, "symmetry": "A2", "relative_intensity": null, "raman_active": true, "kinetic_energy": "Te 83%, La 16%"}, {"frequency_cm-1": 86, "symmetry": "A1 (∥ c)", "relative_intensity": 0, "raman_active": true, "kinetic_energy": "Te 85%"}, {"frequency_cm-1": 88, "symmetry": "A2", "relative_intensity": null, "raman_active": true, "kinetic_energy": "Te 76%, La 23%", "motion": "turns AlTe₄ groups"}, {"frequency_cm-1": 92, "symmetry": "B1 (∥ a)", "relative_intensity": 1, "raman_active": true, "kinetic_energy": "Te 94%", "motion": "bends AlTe₄ groups"}, {"frequency_cm-1": 94, "symmetry": "A2", "relative_intensity": null, "raman_active": true, "kinetic_energy": "Te 64%, La 36%", "motion": "stretches La–Te"}, {"frequency_cm-1": 97, "symmetry": "A2", "relative_intensity": null, "raman_active": true, "kinetic_energy": "Te 93%"}, {"frequency_cm-1": 101, "symmetry": "A1 (∥ c)", "relative_intensity": 2, "raman_active": true, "kinetic_energy": "Te 74%, La 24%"}, {"frequency_cm-1": 104, "symmetry": "B2 (∥ b)", "relative_intensity": 0, "raman_active": true, "kinetic_energy": "Te 95%", "motion": "bends AlTe₄ groups"}, {"frequency_cm-1": 108, "symmetry": "A1 (∥ c)", "relative_intensity": 25, "raman_active": true, "kinetic_energy": "Te 80%, La 19%"}, {"frequency_cm-1": 109, "symmetry": "B2 (∥ b)", "relative_intensity": 0, "raman_active": true, "kinetic_energy": "Te 91%"}, {"frequency_cm-1": 110, "symmetry": "A2", "relative_intensity": null, "raman_active": true, "kinetic_energy": "Te 51%, La 49%", "motion": "stretches La–Te"}, {"frequency_cm-1": 111, "symmetry": "B1 (∥ a)", "relative_intensity": 26, "raman_active": true, "kinetic_energy": "Te 76%, La 24%", "motion": "stretches La–Te"}, {"frequency_cm-1": 113, "symmetry": "B2 (∥ b)", "relative_intensity": 8, "raman_active": true, "kinetic_energy": "Te 68%, La 31%", "motion": "stretches La–Te"}, {"frequency_cm-1": 113, "symmetry": "B1 (∥ a)", "relative_intensity": 17, "raman_active": true, "kinetic_energy": "La 57%, Te 43%", "motion": "stretches La–Te"}, {"frequency_cm-1": 114, "symmetry": "A1 (∥ c)", "relative_intensity": 6, "raman_active": true, "kinetic_energy": "La 55%, Te 45%", "motion": "stretches La–Te"}, {"frequency_cm-1": 118, "symmetry": "A1 (∥ c)", "relative_intensity": 11, "raman_active": true, "kinetic_energy": "La 58%, Te 42%", "motion": "stretches La–Te"}, {"frequency_cm-1": 120, "symmetry": "B2 (∥ b)", "relative_intensity": 38, "raman_active": true, "kinetic_energy": "La 54%, Te 46%", "motion": "stretches La–Te"}, {"frequency_cm-1": 121, "symmetry": "A2", "relative_intensity": null, "raman_active": true, "kinetic_energy": "La 63%, Te 36%", "motion": "stretches La–Te"}, {"frequency_cm-1": 122, "symmetry": "B1 (∥ a)", "relative_intensity": 4, "raman_active": true, "kinetic_energy": "Te 58%, La 41%", "motion": "stretches La–Te"}, {"frequency_cm-1": 124, "symmetry": "A1 (∥ c)", "relative_intensity": 7, "raman_active": true, "kinetic_energy": "Te 59%, La 40%", "motion": "stretches La–Te"}, {"frequency_cm-1": 124, "symmetry": "B2 (∥ b)", "relative_intensity": 3, "raman_active": true, "kinetic_energy": "Te 67%, La 33%", "motion": "stretches La–Te"}, {"frequency_cm-1": 127, "symmetry": "A2", "relative_intensity": null, "raman_active": true, "kinetic_energy": "Te 56%, La 43%", "motion": "stretches La–Te"}, {"frequency_cm-1": 127, "symmetry": "B2 (∥ b)", "relative_intensity": 45, "raman_active": true, "kinetic_energy": "La 58%, Te 42%", "motion": "stretches La–Te"}, {"frequency_cm-1": 136, "symmetry": "B1 (∥ a)", "relative_intensity": 70, "raman_active": true, "kinetic_energy": "La 68%, Te 31%", "motion": "stretches La–Te"}, {"frequency_cm-1": 136, "symmetry": "B2 (∥ b)", "relative_intensity": 23, "raman_active": true, "kinetic_energy": "La 68%, Te 31%", "motion": "stretches La–Te"}, {"frequency_cm-1": 137, "symmetry": "A1 (∥ c)", "relative_intensity": 56, "raman_active": true, "kinetic_energy": "La 54%, Te 45%", "motion": "stretches La–Te"}, {"frequency_cm-1": 141, "symmetry": "B2 (∥ b)", "relative_intensity": 2, "raman_active": true, "kinetic_energy": "Te 81%, La 18%", "motion": "stretches Al–Te symmetrically"}, {"frequency_cm-1": 143, "symmetry": "A1 (∥ c)", "relative_intensity": 0, "raman_active": true, "kinetic_energy": "Te 78%, La 22%"}, {"frequency_cm-1": 146, "symmetry": "B1 (∥ a)", "relative_intensity": 33, "raman_active": true, "kinetic_energy": "La 55%, Te 44%", "motion": "stretches La–Te"}, {"frequency_cm-1": 148, "symmetry": "A2", "relative_intensity": null, "raman_active": true, "kinetic_energy": "Te 71%, La 29%", "motion": "stretches La–Te"}, {"frequency_cm-1": 155, "symmetry": "B2 (∥ b)", "relative_intensity": 0, "raman_active": true, "kinetic_energy": "Te 66%, La 34%", "motion": "stretches La–Te"}, {"frequency_cm-1": 160, "symmetry": "A1 (∥ c)", "relative_intensity": 29, "raman_active": true, "kinetic_energy": "La 54%, Te 46%", "motion": "stretches La–Te"}, {"frequency_cm-1": 268, "symmetry": "B2 (∥ b)", "relative_intensity": 53, "raman_active": true, "kinetic_energy": "Al 88%", "motion": "stretches Al–Te antisymmetrically"}, {"frequency_cm-1": 277, "symmetry": "A1 (∥ c)", "relative_intensity": 0, "raman_active": true, "kinetic_energy": "Al 87%", "motion": "stretches Al–Te antisymmetrically"}, {"frequency_cm-1": 294, "symmetry": "B1 (∥ a)", "relative_intensity": 57, "raman_active": true, "kinetic_energy": "Al 87%", "motion": "stretches Al–Te antisymmetrically"}, {"frequency_cm-1": 300, "symmetry": "A2", "relative_intensity": null, "raman_active": true, "kinetic_energy": "Al 87%", "motion": "stretches Al–Te antisymmetrically"}, {"frequency_cm-1": 314, "symmetry": "A1 (∥ c)", "relative_intensity": 100, "raman_active": true, "kinetic_energy": "Al 90%", "motion": "stretches Al–Te antisymmetrically"}, {"frequency_cm-1": 322, "symmetry": "B2 (∥ b)", "relative_intensity": 0, "raman_active": true, "kinetic_energy": "Al 91%", "motion": "stretches Al–Te antisymmetrically"}]}, "ground_state": {"method": "r²SCAN+rVV10", "program": "dft", "energy_above_hull_meV_per_atom": 30, "magnetic_order": "none"}, "notes_on_the_results": {"notes": ["The Born charges, as means over directions and each element's atoms, are 3.93 for La, 2.46 for Al and −2.38 for Te. A line's dipole needn't follow from the mean Born charges, since their principal values run from 2.10 to 3.13 for Al and from −3.35 to −1.76 for Te.", "The remaining notes are on the crystal's structure and ground state.", "The ground state's band edges weren't searched for again with spin–orbit coupling, so its gap with that may be too wide."]}, "run_times": {"this_property": ["r²SCAN+rVV10 finite-difference Γ-point phonons with their ground state (20 atoms, 24 k-points): 6.4 min on 16 vCPUs (AMD EPYC).", "r²SCAN DFPT permittivity and Born charges with their ground state (20 atoms, 24 k-points, further k-points of its own for the field's response): 4.3 min on 16 vCPUs (Intel Xeon).", "Together these used 2.8 vCPU-hours."]}}